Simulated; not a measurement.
{"formula": "SrLaSbTe", "space_group": "R3m", "property": "point defect", "of": {"defect": "Sr vacancy"}, "method": {"name": "DD-RSH-CAM supercell at one k-point, with the atoms held where r²SCAN+rVV10 left them after a search in PBEsol, and corrected for its size", "program": "VASP 6.6.1, with our DFT code for the band gap and the permittivities, and pydefect 0.10.1 for the correction"}, "notes": ["Charges from +4 to −2 were calculated, in a supercell of 48 atoms whose images lie 12.4 Å apart. There, at one mean-value k-point, away from Γ, VASP relaxed 42 defect structures with PBEsol, and then, with r²SCAN+rVV10, the best at each charge that the defect held. A relaxation stops, often at its first step in the second functional, once it is predicted to gain under 4 meV more in the first or 8 meV in the second, and that gain is counted. One that runs out of steps may have up to 50 meV left. The size correction (after Kumagai and Oba) uses a static permittivity of 14.7 to 19.0 by axis.", "Only the nearest neighbours are listed, so longer bonds may be left out.", "The remaining notes are on the crystal's structure and ground state.", "Without spin–orbit coupling, a narrow gap in r²SCAN+rVV10 of a compound of Sb, Te, Hg or Tl can be too wide as well as too narrow.", "With spin–orbit coupling a gap in r²SCAN+rVV10 is usually too narrow, so it needn't be nearer the real one than the gap without."], "caution": "Some of these results are doubtful; see the notes after them.", "structure": {"cell": {"a": 4.674, "c": 22.954}, "sites": [["Sr", "3a", 0, 0, 0], ["La", "3a", 0, 0, 0.4928], ["Sb", "3a", 0, 0, 0.7514], ["Te", "3a", 0, 0, 0.2448]], "relaxed_in": "r²SCAN+rVV10", "starting_structure": "a calculated one from the Alexandria database"}, "values": {"host_band_gap_eV": 0.93}, "ground_state": {"method": "r²SCAN+rVV10", "program": "our DFT code", "energy_above_hull_meV_per_atom": 66, "magnetic_order": "none"}, "notes_on_the_results": {"notes": ["VASP then ran DD-RSH-CAM on five of the defect's structures and on the perfect cell, with the atoms held. Those are the states that were stable in r²SCAN or might become so, and the hybrid hasn't tested any other charge. The valence-band top is the perfect cell's highest level, moved by r²SCAN's step from its k-point to the true top, and the gap of 0.9 eV is DD-RSH-CAM's by our DFT code. These values leave out spin–orbit coupling, which narrows the ground state's gap by 0.20 eV. DD-RSH-CAM's share of exact exchange falls from 100% at short range to 11% at long range, which is the inverse of the crystal's electronic permittivity, and is half way between at 0.4 Å.", "As the Fermi level rises through the gap, the defect's charge goes from +2 to −2. (+2/−2) lies 0.44 eV above the valence-band top and 0.48 eV below the conduction-band bottom. It takes more than one electron at once (negative U), and there the charge +1 lies 0.43 eV higher by a hydrogen-like estimate, 0 lies 0.57 eV higher and −1 lies 0.34 eV higher by a hydrogen-like estimate.", "Counting from the valence-band top, the study from r²SCAN+rVV10's energies, in HSE06's gap of 0.9 eV, has (+2/−2) at 0.31 eV. That puts (+2/−2) 0.60 eV below HSE06's conduction-band bottom.", "At a charge of −2, its 3 nearest Sb (at first 3.33 Å away) move by under 0.05 Å on average, and its 3 nearest Te (at first 3.38 Å away) move about 0.05 Å outwards. At a charge of +2, one Sb atom nearby moves 2.5 Å towards the site, and then has 2 Sb at 2.87 Å.", "At a charge of 0 or above, the vacancy's holes can bond the anions around it in many ways. So further starting structures brought those anions together, or moved one towards the empty site. The most promising new structures, if any, were also relaxed in r²SCAN+rVV10, and count where it finds them clearly lower. A still lower one isn't ruled out. Much of the conduction-band bottom lies on La, whose 4f levels r²SCAN+rVV10 misplaces, so the defect's levels are less sure than usual."], "on_the_method": {"known_error": "This sort of defect wasn't checked systematically, but donors' levels deeper than 0.1 eV were 0.4 eV from measured ones on average, and anion vacancies' 0.2 eV."}}, "run_times": {"this_property": ["Our DFT code, r²SCAN DFPT permittivity and Born charges with their ground state (4 atoms, 196 k-points, further k-points of its own for the field's response): 37 s on 4 vCPUs (AMD EPYC).", "Our DFT code, RPA@r²SCAN dielectric matrix at one q-point with its ground state (4 atoms, 4 k-points, 1,299 empty bands, 150 eV screening cutoff): 7 s on 16 vCPUs (Intel Xeon).", "Our DFT code, DD-RSH-CAM single point (4 atoms, 108 k-points): 59 s on 16 vCPUs (Intel Xeon).", "Our DFT code, r²SCAN single point, 2 runs (4 atoms): 5 s (64 k-points) and 9 s (256 k-points) on 4 vCPUs (AMD EPYC).", "Our DFT code, r²SCAN single point with band energies, 3 runs (4 atoms): from 6 s (108 k-points, bands at 4 k-points) to 13 s (196 k-points, bands at 98 k-points) on 4 vCPUs (AMD EPYC), summing to 27 s.", "Our DFT code, HSE06 single point (4 atoms, 108 k-points): 15 s on 16 vCPUs (AMD EPYC).", "Our DFT code, r²SCAN DFPT Γ-point phonons, permittivity and Born charges with their ground state (4 atoms, 196 k-points, further k-points of its own for the field's response): 38 s on 16 vCPUs (AMD EPYC).", "pydefect, finite-size charge corrections, 41 runs: 2 to 4 s each on 4 vCPUs, summing to 94 s.", "Its runs, timed or not, include those on the perfect crystal, and the semilocal search for the defect's structures."]}}